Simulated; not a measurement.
{"formula": "La2Rh3Al9", "space_group": "C2/c", "property": "Bader charges", "method": {"name": "r²SCAN, with Bader's analysis of the density", "program": "our DFT code", "known_error": "In our tests on over 100 crystals, our DFT code's and VASP's mean charges of an element differed by 0.01 e in the median, and by about 0.3 e at most, in perchlorates, where our DFT code's match a calculation with all the electrons."}, "notes": ["Sites are numbered by element in the order of the structure's list, and are given only where an element's atoms differ by 0.05 e or more.", "A Bader charge is not an oxidation state: in a salt it's usually smaller, and in an alloy it also counts how the atoms share the space.", "Our own script averages the atoms' charges, and gives any maximum of the density on a bond between two like atoms of a non-metal or metalloid to those atoms.", "Electrons between the atoms, as in an electride, count as an atom's unless the density has a maximum there."], "values": {"mean_charges_e": {"La": 1.23, "Rh": -3.7, "Al": 0.96}, "charges_of_unlike_sites_e": {"Al1": 0.69, "Al2": 1.04, "Al3": 1.26, "Al4": 0.66, "Al5": 1.01}, "mean_basin_volumes_Å3": {"La": 21.3, "Rh": 32.3, "Al": 11.8}}, "structure": {"cell": {"a": 13.334, "b": 7.621, "c": 10.653, "beta": 114.83}, "sites": [["La", "8f", 0.1687, 0.083, 0.2489], ["Rh", "4c", 0.25, 0.25, 0], ["Rh", "8f", 0.085, 0.2443, 0.5008], ["Al", "4e", 0, 0.3736, 0.25], ["Al", "8f", 0.0597, 0.0874, 0.9271], ["Al", "8f", 0.0965, 0.4163, 0.0429], ["Al", "8f", 0.1016, 0.3191, 0.7472], ["Al", "8f", 0.2236, 0.4185, 0.4316]], "relaxed_in": "r²SCAN", "starting_structure": "a calculated one from the Alexandria database"}, "ground_state": {"method": "r²SCAN", "program": "our DFT code", "energy_above_hull_meV_per_atom": 0, "magnetic_order": "none"}, "run_times": {"this_property": ["Our DFT code, r²SCAN single point with Bader charges (28 atoms, 196 k-points): 76 s on 16 vCPUs (Intel Xeon)."]}}